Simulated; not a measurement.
{"formula": "YAl3", "space_group": "R-3m", "property": "phonon spectrum", "method": {"name": "harmonic phonons by finite displacements in r²SCAN", "program": "The DFT code for the forces and phonopy 4.13 for the interpolation, with our own scripts for the force constants and sums", "known_error": "In our tests on crystals that r²SCAN makes metals without moments, the entropy at 298 K was typically 2% from the measured one and at worst 13% too low (13 crystals), the highest optical frequency at Γ, without any longitudinal shift, typically 4% and at worst 14% (14), and the zone's boundary wasn't tested."}, "notes": ["The force constants are from frozen waves at 4 distinct wavevectors, on a superlattice that is at least 12 Å across.", "The electrons are smeared by 0.15 eV, which weakens any anomaly that comes from the Fermi surface.", "The sums over the modes are given whether or not the crystal survives to each temperature, and leave out anharmonicity, thermal expansion and the electrons' part.", "The k-points can move a metal's low modes far: in our tests a denser mesh raised one by half in one metal, and made a large imaginary one real in another.", "An instability that the Fermi surface causes between the calculated wavevectors could be missed, as could a weak one to a uniform strain.", "The Debye temperature is that of a Debye spectrum with the same mean frequency, and can lie far from the usual one, which rests on the sound waves.", "The dispersion's lines are in the reciprocal axes of the conventional cell, and run from Γ up to the wave that doubles the primitive cell. A point with * is interpolated, which is least sure for the lowest branches, and can make a real mode imaginary.", "Wavevectors q are in the reciprocal axes of the conventional cell.", "The remaining notes are on the crystal's structure and ground state.", "A real form can lie above another if it is made at high pressure or temperature. DFT can also misrank two forms, as r²SCAN puts rutile above anatase, and hcp Co above bcc."], "caution": "The crystal's structure or ground state is in some doubt; see the notes after the results.", "structure": {"cell": {"a": 6.199, "c": 20.994}, "sites": [["Y", "3a", 0, 0, 0], ["Y", "6c", 0, 0, 0.2173], ["Al", "9e", 0.5, 0, 0], ["Al", "18h", 0.1448, 0.8552, 0.5566]], "relaxed_in": "r²SCAN", "starting_structure": "a calculated one from the Materials Project"}, "values": {"has_imaginary_modes": false, "highest_frequency_cm-1": 329, "optical_frequencies_at_gamma_cm-1": [126, 140, 140, 144, 144, 152, 152, 152, 166, 206, 206, 224, 224, 226, 228, 228, 228, 244, 248, 248, 249, 260, 260, 277, 286, 292, 292, 300, 300, 311, 311, 315, 317], "frequencies_at_zone_boundary_cm-1": {"q = (0, 1/2, 1)": [88, 101, 119, 127, 132, 144, 152, 154, 162, 166, 167, 173, 203, 206, 210, 214, 214, 218, 223, 227, 237, 250, 252, 254, 260, 266, 269, 278, 290, 294, 304, 306, 308, 310, 323, 323], "q = (1/2, 0, 1/2)": [91, 107, 114, 126, 132, 136, 144, 156, 158, 167, 169, 170, 189, 206, 214, 217, 222, 223, 225, 225, 227, 240, 243, 265, 269, 271, 273, 284, 288, 293, 299, 301, 309, 312, 326, 329], "q = (0, 0, 3/2)": [98, 98, 101, 101, 123, 128, 129, 129, 151, 170, 170, 172, 212, 212, 217, 220, 220, 225, 225, 225, 236, 245, 257, 260, 260, 261, 261, 278, 278, 303, 303, 306, 307, 313, 313, 323]}, "dispersion_cm-1": {"(ζ, 0, 0)": {"ζ = 0": [0, 0, 0, 126, 140, 140, 144, 144, 152, 152, 153, 166, 206, 206, 224, 224, 226, 228, 228, 228, 244, 248, 248, 249, 260, 260, 277, 286, 292, 292, 300, 300, 311, 311, 315, 317], "ζ = 3/4*": [79, 86, 117, 122, 127, 133, 138, 148, 149, 163, 169, 175, 209, 210, 214, 216, 218, 222, 224, 231, 235, 244, 250, 256, 263, 267, 273, 277, 279, 301, 302, 303, 308, 311, 320, 324], "ζ = 3/2": [88, 101, 119, 127, 132, 144, 152, 154, 162, 166, 167, 173, 203, 206, 210, 214, 214, 218, 223, 227, 237, 250, 252, 254, 260, 266, 269, 278, 290, 294, 304, 306, 308, 310, 323, 323]}, "(ζ, ζ, 0)": {"ζ = 0": [0, 0, 0, 126, 140, 140, 144, 144, 152, 152, 153, 166, 206, 206, 224, 224, 226, 228, 228, 228, 244, 248, 248, 249, 260, 260, 277, 286, 292, 292, 300, 300, 311, 311, 315, 317], "ζ = 1/3*": [85, 120, 127, 134, 135, 138, 146, 149, 156, 160, 165, 171, 206, 206, 211, 213, 214, 221, 226, 229, 234, 242, 247, 260, 264, 266, 274, 281, 291, 292, 301, 304, 309, 309, 326, 327], "ζ = 1/2": [88, 101, 119, 127, 132, 144, 152, 154, 162, 166, 167, 173, 203, 206, 210, 214, 214, 218, 223, 227, 237, 250, 252, 254, 260, 266, 269, 278, 290, 294, 304, 306, 308, 310, 323, 323]}, "(0, 0, ζ)": {"ζ = 0": [0, 0, 0, 126, 140, 140, 144, 144, 152, 152, 153, 166, 206, 206, 224, 224, 226, 228, 228, 228, 244, 248, 248, 249, 260, 260, 277, 286, 292, 292, 300, 300, 311, 311, 315, 317], "ζ = 3/4*": [54, 54, 77, 129, 130, 130, 134, 134, 146, 163, 163, 178, 211, 211, 217, 217, 220, 229, 229, 233, 236, 244, 252, 252, 263, 263, 264, 284, 284, 299, 303, 303, 310, 312, 312, 321], "ζ = 3/2": [98, 98, 101, 101, 123, 128, 129, 129, 151, 170, 170, 172, 212, 212, 217, 220, 220, 225, 225, 225, 236, 245, 257, 260, 260, 261, 261, 278, 278, 303, 303, 306, 307, 313, 313, 323]}}, "density_of_states": {"bin_width_cm-1": 20, "percent_of_modes": [0, 0, 0, 1, 3, 4, 8, 9, 8, 0, 13, 11, 8, 10, 7, 12, 5]}, "mean_frequency_cm-1": 219, "mean_frequency_by_element_cm-1": {"Y": 161, "Al": 238}, "debye_temperature_of_the_mean_frequency_K": 420, "widest_gap_cm-1": 10, "branch_groups": [{"branches": 12, "range_cm-1": [0, 179], "kinetic_energy_percent": {"Y": 57, "Al": 43}}, {"branches": 24, "range_cm-1": [189, 329], "kinetic_energy_percent": {"Al": 91}}], "zero_point_energy_meV_per_atom": 40.7, "vibrational_free_energy_meV_per_atom": {"50 K": 41, "100 K": 39, "200 K": 26, "298 K": 3, "600 K": -107, "1000 K": -313}, "vibrational_entropy_J_per_K_mol_atoms": {"50 K": 1.2, "100 K": 6.3, "200 K": 17.7, "298 K": 26.3, "600 K": 42.8, "1000 K": 55.4}, "isochoric_heat_capacity_J_per_K_mol_atoms": {"50 K": 3.5, "100 K": 12.0, "200 K": 20.1, "298 K": 22.6, "600 K": 24.3, "1000 K": 24.7}, "isochoric_specific_heat_at_298_K_J_per_g_K": 0.532, "mean_on_site_force_constant_N_per_m": {"Y": 152, "Al": 96}, "rms_displacement_along_one_axis_at_298_K_Å": {"Y": 0.07, "Al": 0.086}, "rms_displacement_along_one_axis_at_0_K_Å": {"Y": 0.037, "Al": 0.054}, "rms_displacement_by_axis_at_298_K_Å": {"Y": {"c": 0.073, "perpendicular to c": 0.069}, "Al": {"c": 0.08, "perpendicular to c": 0.089}}}, "ground_state": {"method": "r²SCAN", "program": "dft", "energy_above_hull_meV_per_atom": 8, "magnetic_order": "none"}, "notes_on_the_results": {"notes": ["The zone's boundary is listed only where a wave doubles the cell. The softest mode there has 63% of its kinetic energy on Y and 37% on Al. Y moves furthest.", "The remaining notes are on the crystal's structure and ground state.", "The crystal lies 8 meV per atom above another structure of this formula, one from the Materials Project in space group P6_3/mmc."]}, "run_times": {"this_property": ["r²SCAN single point (12 atoms, 8×8×8 k-mesh): 32 s on 4 vCPUs (Intel Xeon).", "r²SCAN single point, 40 runs: from 24 s (12 atoms, 8×8×8 k-mesh) to 2.0 min (24 atoms, 256 k-points) on 16 vCPUs, summing to 44 min.", "phonopy, phonon spectrum and thermal properties from given force constants (12 atoms): 2 s on 4 vCPUs (AMD EPYC).", "phonopy, phonon density of states from given force constants (12 atoms): 1 s on 4 vCPUs (AMD EPYC).", "phonopy, phonon dispersion from given force constants (12 atoms): 1 s on 4 vCPUs (AMD EPYC).", "Together these used 12 vCPU-hours."]}}